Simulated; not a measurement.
{"formula": "La2WO6", "space_group": "P2/c", "property": "elastic stiffness", "method": {"name": "r²SCAN, from the stresses under strains of about 1% with the atoms relaxed, at 0 K", "program": "dft", "known_error": "In our tests of r²SCAN on semiconductors and insulators without moments, the bulk modulus was typically 6% from the measured one (167 crystals), and the shear modulus 4%, mostly too high (57)."}, "notes": ["The constants are the independent ones, in Voigt's notation, with x along a and y in the plane of a and b.", "The first three moduli are a polycrystal's, as Hill's means of Reuss's and Voigt's bounds, and they give the sound speeds and the Debye temperature. The hydrostatic bulk modulus is a single crystal's, in the limit of zero pressure. The minimum conductivity is Cahill's estimate of what vibrations alone would carry in the same solid fully disordered, at high temperature, and isn't the crystal's.", "An elastically stable crystal can still have unstable vibrations.", "The values leave out spin–orbit coupling.", "The remaining notes are on the crystal's structure and ground state.", "In a wide-gap oxide of Ti, V, Nb, Ta, Mo or W, the gap in r²SCAN is typically 0 to 15% below the measured edge of absorption, by our tests."], "structure": {"cell": {"a": 7.903, "b": 5.603, "c": 11.913, "beta": 102.71}, "sites": [["La", "2e", 0, 0.184, 0.25], ["La", "2f", 0.5, 0.2341, 0.25], ["La", "4g", 0.3037, 0.2946, 0.9248], ["W", "4g", 0.2219, 0.2531, 0.6125], ["O", "4g", -0.0019, 0.1392, 0.8912], ["O", "4g", 0.1441, 0.3511, 0.4614], ["O", "4g", 0.2068, 0.5008, 0.2227], ["O", "4g", 0.2764, 0.0419, 0.7631], ["O", "4g", 0.3613, -0.0094, 0.072], ["O", "4g", 0.4322, 0.468, 0.6035]], "relaxed_in": "r²SCAN", "starting_structure": "a calculated one from the Materials Project"}, "values": {"bulk_modulus_GPa": 132, "shear_modulus_GPa": 57.1, "young_modulus_GPa": 150, "poisson_ratio": 0.31, "elastically_stable": true, "elastic_constants_GPa": {"C11": 188, "C12": 95.7, "C13": 90.3, "C22": 245, "C23": 104, "C33": 195, "C44": 66.1, "C55": 58.7, "C66": 51.9, "C15": -6.2, "C25": -7.7, "C35": -20.3, "C46": -1.2}, "density_g_per_cm3": 7.2, "hydrostatic_bulk_modulus_GPa": 129, "bulk_modulus_bounds_GPa": [129, 134], "shear_modulus_bounds_GPa": [56.3, 57.8], "universal_anisotropy_index": 0.17, "bulk_over_shear_modulus": 2.31, "young_moduli_along_x_y_z_GPa": [134, 173, 130], "linear_compressibilities_along_x_y_z_per_TPa": [3.09, 1.66, 2.98], "longitudinal_sound_speed_km_per_s": 5.37, "transverse_sound_speed_km_per_s": 2.82, "mean_sound_speed_km_per_s": 3.15, "debye_temperature_K": 386, "minimum_lattice_thermal_conductivity_W_per_m_K": 1.0}, "ground_state": {"method": "r²SCAN", "program": "dft", "energy_above_hull_meV_per_atom": 19, "magnetic_order": "none"}, "notes_on_the_results": {"notes": ["The remaining notes are on the crystal's structure and ground state.", "The crystal lies 19 meV per atom above another structure of this formula, one from the Materials Project in space group P2_12_12_1."]}, "run_times": {"this_property": ["r²SCAN relaxation in a fixed cell for the elastic constants, 9 runs (36 atoms, 36 k-points): from 21 s (5 steps) to 78 s (7 steps) on 16 vCPUs, summing to 6.0 min."]}}